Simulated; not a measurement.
{"formula": "Ba3PdCu", "space_group": "P2_1/m", "property": "Bader charges", "method": {"name": "r²SCAN, with Bader's analysis of the density", "program": "our DFT code", "known_error": "In our tests on over 100 crystals, our DFT code's and VASP's mean charges of an element differed by 0.01 e in the median, and by about 0.3 e at most, in perchlorates, where our DFT code's match a calculation with all the electrons."}, "notes": ["Sites are numbered by element in the order of the structure's list, and are given only where an element's atoms differ by 0.05 e or more.", "A Bader charge is not an oxidation state: in a salt it's usually smaller, and in an alloy it also counts how the atoms share the space.", "Our own script averages the atoms' charges, and gives any maximum of the density on a bond between two like atoms of a non-metal or metalloid to those atoms.", "Electrons between the atoms, as in an electride, count as an atom's unless the density has a maximum there."], "values": {"mean_charges_e": {"Ba": 0.9, "Pd": -1.77, "Cu": -0.94}, "charges_of_unlike_sites_e": {"Ba1": 0.89, "Ba2": 0.83, "Ba3": 0.99}, "mean_basin_volumes_Å3": {"Ba": 36.4, "Pd": 43.4, "Cu": 29.7}}, "structure": {"cell": {"a": 8.709, "b": 4.485, "c": 9.741, "beta": 106.67}, "sites": [["Ba", "2e", 0.1162, 0.25, 0.2531], ["Ba", "2e", 0.3041, 0.25, 0.9438], ["Ba", "2e", 0.6385, 0.25, 0.3916], ["Pd", "2e", 0.6051, 0.25, 0.7942], ["Cu", "2e", 0.0348, 0.25, 0.5544]], "relaxed_in": "r²SCAN", "starting_structure": "a calculated one from the Alexandria database"}, "ground_state": {"method": "r²SCAN", "program": "our DFT code", "energy_above_hull_meV_per_atom": 61, "magnetic_order": "none"}, "run_times": {"this_property": ["Our DFT code, r²SCAN single point with Bader charges (10 atoms, 240 k-points): 15 s on 16 vCPUs (AMD EPYC)."]}}